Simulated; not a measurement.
{"series": "Capture at the (+1/0) level of N_C in 4H-SiC, alone and with a neighbouring defect", "what_changes": "the neighbour", "about": "These values are gathered from the members' own records, and the series may have further members that aren't given here. A pair of members is compared in the methods that have both. The methods disagree on it if two put it in opposite orders, each by more than any stated margin, and it's otherwise too close to tell if one is within that margin. Signs are counted likewise. A percentage is null where the mean size is within the margin. Agreement between methods doesn't show that they're right.", "quantities": [{"quantity": "the level above the valence band, in eV", "methods_and_checks": ["DFT, in supercells of 120 to 224 sites, with the screened hybrid HSE06, r²SCAN with 1/ε∞ of exact exchange (DD-r²SCAN), the middle-range hybrid HISS and plain r²SCAN. Each has its own band edges and its own curves, along the line between the two charges' minima. A small v is a vacancy. HSE06's levels passed their lab check, missing 55 measured ones, mostly in Si, Ge and GaN, by 0.13 eV on average (10% of the gap), while HISS's and r²SCAN's failed it. HSE06's differences within a host missed by 0.14 eV, nearly their own mean size, its only three in oxides were about 0.4 eV too shallow, and no gate oxide or silicon nitride was checked."], "members": [{"member": "N_C–H_i", "note": "It lies on the quasi-cubic site of C. +1 is never the stable charge.", "HSE06": 0.47}, {"member": "B_C–N_C", "note": "It lies on the hexagonal site of C and the quasi-cubic site of C. It's outside the gap in r²SCAN.", "HSE06": 0.21, "HISS": 0.42, "r²SCAN": -0.01}, {"member": "C_Si–N_C", "note": "It lies on the hexagonal site of C and the quasi-cubic site of Si.", "HSE06": 1.78, "DD-r²SCAN": 1.82, "HISS": 1.96, "r²SCAN": 1.37}, {"member": "N_C–N_C", "note": "It lies on the hexagonal site of C and the quasi-cubic site of C. +1 is never the stable charge. Its own record has further notes.", "HSE06": 2.8, "DD-r²SCAN": 2.81, "HISS": 2.98}, {"member": "N_C–O_C", "note": "It lies on the hexagonal site of C and the quasi-cubic site of C. 0 is never the stable charge. Its own record has further notes.", "HSE06": 2.92, "DD-r²SCAN": 3.0, "HISS": 3.25, "r²SCAN": 2.46}, {"member": "Mg_Si–N_C", "note": "It lies on the hexagonal site of C and the quasi-cubic site of Si. Its own record has further notes.", "DD-r²SCAN": 0.41, "HISS": 0.46, "r²SCAN": 0.03}, {"member": "N_C–P_C", "note": "It lies on the hexagonal site of C and the quasi-cubic site of C.", "HSE06": 2.68, "DD-r²SCAN": 2.87, "HISS": 3.09}, {"member": "N_C–P_Si", "note": "It lies on the hexagonal site of C and the quasi-cubic site of Si. +1 is never the stable charge. Its own record has further notes.", "HSE06": 1.98, "DD-r²SCAN": 2.16, "r²SCAN": 1.64}, {"member": "N_C–S_C", "note": "It lies on the hexagonal site of C and the quasi-cubic site of C. Its own record has further notes.", "HSE06": 3.08, "DD-r²SCAN": 3.18, "HISS": 3.51, "r²SCAN": 2.58}, {"member": "Cl_C–N_C", "note": "It lies on the hexagonal site of C and the hexagonal site of C. Its own record has further notes.", "HSE06": 2.57, "DD-r²SCAN": 2.75, "HISS": 2.97, "r²SCAN": 2.16}, {"member": "N_C–Ti_Si", "note": "It lies on the hexagonal site of C and the quasi-cubic site of Si.", "HSE06": 2.18, "DD-r²SCAN": 2.32, "HISS": 2.21}, {"member": "As_Si–N_C", "note": "It lies on the hexagonal site of C and the quasi-cubic site of Si. +1 is never the stable charge.", "HSE06": 1.83, "DD-r²SCAN": 2.01, "HISS": 2.13, "r²SCAN": 1.48}]}, {"quantity": "the mean of the two charges' relaxation energies, in eV", "methods_and_checks": ["DFT, in supercells of 120 to 224 sites, with the screened hybrid HSE06, r²SCAN with 1/ε∞ of exact exchange (DD-r²SCAN), the middle-range hybrid HISS and plain r²SCAN. Each has its own band edges and its own curves, along the line between the two charges' minima. A small v is a vacancy. These missed their lab check: 20 in HSE06, mostly in GaN, were too large by 0.17 eV on average (53% of their mean), as an offset and not a factor, though changes within a host were good to 28%."], "members": [{"member": "N_C–H_i", "note": "It lies on the quasi-cubic site of C. +1 is never the stable charge. r²SCAN's rests on an extended curve.", "HSE06": 0.77, "DD-r²SCAN": 0.78, "HISS": 0.92, "r²SCAN": 0.67}, {"member": "B_C–N_C", "note": "It lies on the hexagonal site of C and the quasi-cubic site of C. HSE06's, DD-r²SCAN's and r²SCAN's rest on an extended curve.", "DD-r²SCAN": 0.39, "HISS": 0.48}, {"member": "C_Si–N_C", "note": "It lies on the hexagonal site of C and the quasi-cubic site of Si.", "DD-r²SCAN": 0.38, "HISS": 0.41, "r²SCAN": 0.35}, {"member": "N_C–N_C", "note": "It lies on the hexagonal site of C and the quasi-cubic site of C. +1 is never the stable charge. Its own record has further notes. HSE06's rests on an extended curve."}, {"member": "N_C–O_C", "note": "It lies on the hexagonal site of C and the quasi-cubic site of C. 0 is never the stable charge. Its own record has further notes. HSE06's, DD-r²SCAN's, HISS's and r²SCAN's rest on an extended curve."}, {"member": "Mg_Si–N_C", "note": "It lies on the hexagonal site of C and the quasi-cubic site of Si. Its own record has further notes.", "HSE06": 0.32, "DD-r²SCAN": 0.33, "HISS": 0.41, "r²SCAN": 0.23}, {"member": "N_C–P_C", "note": "It lies on the hexagonal site of C and the quasi-cubic site of C.", "HSE06": 0.6, "HISS": 0.74, "r²SCAN": 0.53}, {"member": "N_C–P_Si", "note": "It lies on the hexagonal site of C and the quasi-cubic site of Si. +1 is never the stable charge. Its own record has further notes.", "DD-r²SCAN": 0.78, "r²SCAN": 0.73}, {"member": "N_C–S_C", "note": "It lies on the hexagonal site of C and the quasi-cubic site of C. Its own record has further notes. HSE06's, DD-r²SCAN's, HISS's and r²SCAN's rest on an extended curve.", "DD-r²SCAN": 0.6, "HISS": 0.66}, {"member": "Cl_C–N_C", "note": "It lies on the hexagonal site of C and the hexagonal site of C. Its own record has further notes.", "HSE06": 0.47, "DD-r²SCAN": 0.52, "HISS": 0.57, "r²SCAN": 0.44}, {"member": "N_C–Ti_Si", "note": "It lies on the hexagonal site of C and the quasi-cubic site of Si.", "HSE06": 0.44, "DD-r²SCAN": 0.44, "HISS": 0.49, "r²SCAN": 0.39}, {"member": "As_Si–N_C", "note": "It lies on the hexagonal site of C and the quasi-cubic site of Si. +1 is never the stable charge.", "HSE06": 0.67, "HISS": 0.73, "r²SCAN": 0.62}]}, {"quantity": "the classical barrier to capturing an electron, in eV, where the level is in the gap and the curves give one under 2.5", "methods_and_checks": ["DFT, in supercells of 120 to 224 sites, with the screened hybrid HSE06, r²SCAN with 1/ε∞ of exact exchange (DD-r²SCAN), the middle-range hybrid HISS and plain r²SCAN. Each has its own band edges and its own curves, along the line between the two charges' minima. A small v is a vacancy. These missed their lab check: half of 16 in HSE06 were 0.12 to 2.3 eV where the measured activation energy is under 0.09, so a high one doesn't show that the real capture is slow."], "members": [{"member": "N_C–H_i", "note": "It lies on the quasi-cubic site of C. +1 is never the stable charge."}, {"member": "B_C–N_C", "note": "It lies on the hexagonal site of C and the quasi-cubic site of C. HSE06's is over 2.5."}, {"member": "C_Si–N_C", "note": "It lies on the hexagonal site of C and the quasi-cubic site of Si."}, {"member": "N_C–N_C", "note": "It lies on the hexagonal site of C and the quasi-cubic site of C. +1 is never the stable charge. Its own record has further notes. HSE06's is 0.2 to 0.3, by where the extension begins."}, {"member": "N_C–O_C", "note": "It lies on the hexagonal site of C and the quasi-cubic site of C. 0 is never the stable charge. Its own record has further notes. HSE06's, DD-r²SCAN's, HISS's and r²SCAN's rest on an extended curve.", "DD-r²SCAN": 0.09}, {"member": "Mg_Si–N_C", "note": "It lies on the hexagonal site of C and the quasi-cubic site of Si. Its own record has further notes. HSE06's is over 2.5."}, {"member": "N_C–P_C", "note": "It lies on the hexagonal site of C and the quasi-cubic site of C. HSE06's, DD-r²SCAN's and HISS's rest on an extended curve.", "HSE06": 0.0, "DD-r²SCAN": 0.02, "HISS": 0.0, "r²SCAN": 0.0}, {"member": "N_C–P_Si", "note": "It lies on the hexagonal site of C and the quasi-cubic site of Si. +1 is never the stable charge. Its own record has further notes. HSE06's is not found, as the level stops moving."}, {"member": "N_C–S_C", "note": "It lies on the hexagonal site of C and the quasi-cubic site of C. Its own record has further notes. HSE06's, DD-r²SCAN's, HISS's and r²SCAN's rest on an extended curve.", "HSE06": 0.08, "DD-r²SCAN": 0.01, "HISS": 0.07, "r²SCAN": 0.09}, {"member": "Cl_C–N_C", "note": "It lies on the hexagonal site of C and the hexagonal site of C. Its own record has further notes.", "HSE06": 0.03, "HISS": 0.04, "r²SCAN": 0.01}, {"member": "N_C–Ti_Si", "note": "It lies on the hexagonal site of C and the quasi-cubic site of Si. HSE06's, DD-r²SCAN's, HISS's and r²SCAN's rest on an extended curve.", "r²SCAN": 0.06}, {"member": "As_Si–N_C", "note": "It lies on the hexagonal site of C and the quasi-cubic site of Si. +1 is never the stable charge. HSE06's rests on an extended curve."}]}, {"quantity": "the classical barrier to capturing a hole, in eV, where the level is in the gap and the curves give one under 2.5", "methods_and_checks": ["DFT, in supercells of 120 to 224 sites, with the screened hybrid HSE06, r²SCAN with 1/ε∞ of exact exchange (DD-r²SCAN), the middle-range hybrid HISS and plain r²SCAN. Each has its own band edges and its own curves, along the line between the two charges' minima. A small v is a vacancy. These missed their lab check: half of 16 in HSE06 were 0.12 to 2.3 eV where the measured activation energy is under 0.09, so a high one doesn't show that the real capture is slow."], "members": [{"member": "N_C–H_i", "note": "It lies on the quasi-cubic site of C. +1 is never the stable charge. r²SCAN's rests on an extended curve.", "HSE06": 0.02, "DD-r²SCAN": 0.0, "HISS": 0.01}, {"member": "B_C–N_C", "note": "It lies on the hexagonal site of C and the quasi-cubic site of C. HSE06's and DD-r²SCAN's rest on an extended curve.", "HSE06": 0.01, "DD-r²SCAN": 0.0, "HISS": 0.0}, {"member": "C_Si–N_C", "note": "It lies on the hexagonal site of C and the quasi-cubic site of Si."}, {"member": "N_C–N_C", "note": "It lies on the hexagonal site of C and the quasi-cubic site of C. +1 is never the stable charge. Its own record has further notes."}, {"member": "N_C–O_C", "note": "It lies on the hexagonal site of C and the quasi-cubic site of C. 0 is never the stable charge. Its own record has further notes. HSE06's is not found, as the level stops moving."}, {"member": "Mg_Si–N_C", "note": "It lies on the hexagonal site of C and the quasi-cubic site of Si. Its own record has further notes.", "HSE06": 0.0, "DD-r²SCAN": 0.01, "HISS": 0.01, "r²SCAN": 0.04}, {"member": "N_C–P_C", "note": "It lies on the hexagonal site of C and the quasi-cubic site of C. HSE06's, DD-r²SCAN's and r²SCAN's rest on an extended curve."}, {"member": "N_C–P_Si", "note": "It lies on the hexagonal site of C and the quasi-cubic site of Si. +1 is never the stable charge. Its own record has further notes."}, {"member": "N_C–S_C", "note": "It lies on the hexagonal site of C and the quasi-cubic site of C. Its own record has further notes. HSE06's and DD-r²SCAN's rest on an extended curve."}, {"member": "Cl_C–N_C", "note": "It lies on the hexagonal site of C and the hexagonal site of C. Its own record has further notes. HSE06's, DD-r²SCAN's, HISS's and r²SCAN's rest on an extended curve."}, {"member": "N_C–Ti_Si", "note": "It lies on the hexagonal site of C and the quasi-cubic site of Si."}, {"member": "As_Si–N_C", "note": "It lies on the hexagonal site of C and the quasi-cubic site of Si. +1 is never the stable charge."}]}]}